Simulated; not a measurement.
{"formula": "CsRbNaAs", "space_group": "P-3m1", "property": "Bader charges", "method": {"name": "r²SCAN+rVV10, with Bader's analysis of the density", "program": "our DFT code", "known_error": "In our tests on over 100 crystals, our DFT code's and VASP's mean charges of an element differed by 0.01 e in the median, and by about 0.3 e at most, in perchlorates, where our DFT code's match a calculation with all the electrons."}, "notes": ["A Bader charge is not an oxidation state: in a salt it's usually smaller, and in an alloy it also counts how the atoms share the space.", "Our own script averages the atoms' charges, and gives any maximum of the density on a bond between two like atoms of a non-metal or metalloid to those atoms."], "caution": "The crystal's structure or ground state is in some doubt; see the notes after the results.", "structure": {"cell": {"a": 5.411, "c": 11.697}, "sites": [["Cs", "2d", "1/3", "2/3", 0.0947], ["Rb", "2d", "1/3", "2/3", 0.4177], ["Na", "2c", 0, 0, 0.2663], ["As", "2d", "1/3", "2/3", 0.7367]], "relaxed_in": "r²SCAN+rVV10", "starting_structure": "a calculated one from the Open Quantum Materials Database"}, "values": {"mean_charges_e": {"Cs": 0.6, "Rb": 0.66, "Na": 0.75, "As": -2.02}, "mean_basin_volumes_Å3": {"Cs": 42.2, "Rb": 31.9, "Na": 13.7, "As": 59.7}}, "ground_state": {"method": "r²SCAN+rVV10", "program": "our DFT code", "energy_above_hull_meV_per_atom": 0, "magnetic_order": "none"}, "notes_on_the_results": {"notes": ["The remaining notes are on the crystal's structure and ground state.", "The crystal's strongest bonds, judged by their lengths, formed layers before its relaxation, and now form a three-dimensional network.", "At its size, the gap in r²SCAN+rVV10 is typically 20 to 40% too narrow, by our tests, and can be under half the real one."]}, "run_times": {"this_property": ["Our DFT code, r²SCAN+rVV10 single point with Bader charges (8 atoms, 196 k-points): 28 s on 4 vCPUs (Intel Xeon)."]}}